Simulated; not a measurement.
{"series": "A free film of a compound in the phase polar orthorhombic (Pca2₁) with (110) faces, 8 layers of cations thick, at its crystal's own lattice, with 2 × (O replaced by 2 F) on each face of the cell", "what_changes": "the compound", "about": "These values are gathered from the members' own records, and the series may have further members that aren't given here. A pair of members is compared in the methods that have both. The methods disagree on it if two put it in opposite orders, each by more than any stated margin, and it's otherwise too close to tell if one is within that margin. Signs are counted likewise. A percentage is null where the mean size is within the margin. Agreement between methods doesn't show that they're right.", "quantities": [{"quantity": "the mean surface energy of its two faces, against free HF and H2O at 0 K, in J/m²", "methods_and_checks": ["Single points, in VASP unless another code is named, on r²SCAN+rVV10 structures that the learned potential PET-MAD searched, at 0 K with static nuclei. One-shot HSE06 is HSE06's energy and levels on r²SCAN+rVV10's orbitals, without self-consistency. It hasn't been checked against measurements. A search with twice the effort, from another seed, found a lower form, by over 0.02 J/m², in 3 of 34 films with an ending or moved ions that keep their phase. The largest gain was 0.09 J/m², or 8% of their mean surface energy. The records give the forms so found, but a film with no such start may have missed as much."], "members": [{"member": "HfO2", "r²SCAN+rVV10": -0.306, "r²SCAN": -0.519, "PBEsol": -0.405, "LDA": -0.377, "one-shot HSE06": -0.506}, {"member": "ZrO2", "r²SCAN+rVV10": -0.387, "r²SCAN": -0.583, "PBEsol": -0.474, "LDA": -0.437, "one-shot HSE06": -0.575}, {"member": "Hf0.5Zr0.5O2", "r²SCAN+rVV10": -0.347, "r²SCAN": -0.55, "PBEsol": -0.439, "LDA": -0.411, "one-shot HSE06": -0.537}], "agreement": {"margin": 0.02, "all methods": {"on_each_member's_sign": {"agree": 3, "disagree": 0}, "on_each_pair's_order": {"agree": 3, "disagree": 0}}, "r²SCAN against r²SCAN+rVV10": {"on_each_member's_sign": {"agree": 3, "disagree": 0}, "on_each_pair's_order": {"agree": 3, "disagree": 0}, "mean_difference": -0.204, "mean_absolute_difference_as_percent_of_the_mean_size": 58.8, "mean_absolute_difference_in_changes_between_members_as_percent_of_their_mean_size": 21.0}, "PBEsol against r²SCAN+rVV10": {"on_each_member's_sign": {"agree": 3, "disagree": 0}, "on_each_pair's_order": {"agree": 3, "disagree": 0}, "mean_difference": -0.0927, "mean_absolute_difference_as_percent_of_the_mean_size": 26.7, "mean_absolute_difference_in_changes_between_members_as_percent_of_their_mean_size": 14.8}, "LDA against r²SCAN+rVV10": {"on_each_member's_sign": {"agree": 3, "disagree": 0}, "on_each_pair's_order": {"agree": 3, "disagree": 0}, "mean_difference": -0.0617, "mean_absolute_difference_as_percent_of_the_mean_size": 17.8, "mean_absolute_difference_in_changes_between_members_as_percent_of_their_mean_size": 25.9}, "one-shot HSE06 against r²SCAN+rVV10": {"on_each_member's_sign": {"agree": 3, "disagree": 0}, "on_each_pair's_order": {"agree": 3, "disagree": 0}, "mean_difference": -0.193, "mean_absolute_difference_as_percent_of_the_mean_size": 55.6, "mean_absolute_difference_in_changes_between_members_as_percent_of_their_mean_size": 14.8}}}, {"quantity": "the film's energy over the compound's usual crystal, against free HF and H2O at 0 K, in meV per cation", "methods_and_checks": ["Single points, in VASP unless another code is named, on r²SCAN+rVV10 structures that the learned potential PET-MAD searched, at 0 K with static nuclei. One-shot HSE06 is HSE06's energy and levels on r²SCAN+rVV10's orbitals, without self-consistency. It hasn't been checked against measurements. A search with twice the effort, from another seed, found a lower form, by over 0.02 J/m², in 3 of 34 films with an ending or moved ions that keep their phase. The largest gain was 0.09 J/m², or 8% of their mean surface energy. The records give the forms so found, but a film with no such start may have missed as much."], "members": [{"member": "HfO2", "r²SCAN+rVV10": -42.3, "r²SCAN": -85.9, "PBEsol": -55.2, "LDA": -58.9, "one-shot HSE06": -72.1}, {"member": "ZrO2", "r²SCAN+rVV10": -77.4, "r²SCAN": -119.2, "PBEsol": -85.2, "LDA": -86.6, "one-shot HSE06": -104.2}, {"member": "Hf0.5Zr0.5O2", "r²SCAN+rVV10": -60.2, "r²SCAN": -102.6, "PBEsol": -70.3, "LDA": -74.1, "one-shot HSE06": -87.5}], "agreement": {"margin": 3.0, "all methods": {"on_each_member's_sign": {"agree": 3, "disagree": 0}, "on_each_pair's_order": {"agree": 3, "disagree": 0}}, "r²SCAN against r²SCAN+rVV10": {"on_each_member's_sign": {"agree": 3, "disagree": 0}, "on_each_pair's_order": {"agree": 3, "disagree": 0}, "mean_difference": -42.6, "mean_absolute_difference_as_percent_of_the_mean_size": 71.0, "mean_absolute_difference_in_changes_between_members_as_percent_of_their_mean_size": 5.1}, "PBEsol against r²SCAN+rVV10": {"on_each_member's_sign": {"agree": 3, "disagree": 0}, "on_each_pair's_order": {"agree": 3, "disagree": 0}, "mean_difference": -10.3, "mean_absolute_difference_as_percent_of_the_mean_size": 17.1, "mean_absolute_difference_in_changes_between_members_as_percent_of_their_mean_size": 14.5}, "LDA against r²SCAN+rVV10": {"on_each_member's_sign": {"agree": 3, "disagree": 0}, "on_each_pair's_order": {"agree": 3, "disagree": 0}, "mean_difference": -13.2, "mean_absolute_difference_as_percent_of_the_mean_size": 22.1, "mean_absolute_difference_in_changes_between_members_as_percent_of_their_mean_size": 21.1}, "one-shot HSE06 against r²SCAN+rVV10": {"on_each_member's_sign": {"agree": 3, "disagree": 0}, "on_each_pair's_order": {"agree": 3, "disagree": 0}, "mean_difference": -28.0, "mean_absolute_difference_as_percent_of_the_mean_size": 46.6, "mean_absolute_difference_in_changes_between_members_as_percent_of_their_mean_size": 8.5}}}, {"quantity": "the film's gap, in eV", "methods_and_checks": ["Single points, in VASP unless another code is named, on r²SCAN+rVV10 structures that the learned potential PET-MAD searched, at 0 K with static nuclei. One-shot HSE06 is HSE06's energy and levels on r²SCAN+rVV10's orbitals, without self-consistency. The crystals' ionisation energies in HSE06, one-shot or self-consistent, against 9 from photoemission on oxides and GaN: 7% off on average (our mark is 10%), and 3 are too large in size; the changes between them are 71% off (mark 50%), and 24 of 27 go the right way. This missed our marks. A search with twice the effort, from another seed, found a lower form, by over 0.02 J/m², in 3 of 34 films with an ending or moved ions that keep their phase. The largest gain was 0.09 J/m², or 8% of their mean surface energy. The records give the forms so found, but a film with no such start may have missed as much. One-shot gaps are wider than self-consistent ones by 10% in TiO2, 32% in CeO2, and within 5% of them in our other compounds that had both."], "members": [{"member": "HfO2", "r²SCAN+rVV10": 5.09, "one-shot HSE06": 6.35}, {"member": "ZrO2", "r²SCAN+rVV10": 4.57, "one-shot HSE06": 5.79}, {"member": "Hf0.5Zr0.5O2", "r²SCAN+rVV10": 4.72, "one-shot HSE06": 5.96}], "agreement": {"margin": 0.05, "one-shot HSE06 against r²SCAN+rVV10": {"on_each_member's_sign": {"agree": 3, "disagree": 0}, "on_each_pair's_order": {"agree": 3, "disagree": 0}, "mean_difference": 1.24, "mean_absolute_difference_as_percent_of_the_mean_size": 25.9, "mean_absolute_difference_in_changes_between_members_as_percent_of_their_mean_size": 7.7}}}, {"quantity": "the crystal's ionisation energy through the film's faces, as their mean, in eV", "methods_and_checks": ["Single points, in VASP unless another code is named, on r²SCAN+rVV10 structures that the learned potential PET-MAD searched, at 0 K with static nuclei. One-shot HSE06 is HSE06's energy and levels on r²SCAN+rVV10's orbitals, without self-consistency. The crystals' ionisation energies in HSE06, one-shot or self-consistent, against 9 from photoemission on oxides and GaN: 7% off on average (our mark is 10%), and 3 are too large in size; the changes between them are 71% off (mark 50%), and 24 of 27 go the right way. This missed our marks. A search with twice the effort, from another seed, found a lower form, by over 0.02 J/m², in 3 of 34 films with an ending or moved ions that keep their phase. The largest gain was 0.09 J/m², or 8% of their mean surface energy. The records give the forms so found, but a film with no such start may have missed as much. One-shot gaps are wider than self-consistent ones by 10% in TiO2, 32% in CeO2, and within 5% of them in our other compounds that had both."], "members": [{"member": "HfO2", "r²SCAN+rVV10": 9.73, "one-shot HSE06": 10.48}, {"member": "ZrO2", "r²SCAN+rVV10": 9.49, "one-shot HSE06": 10.24}, {"member": "Hf0.5Zr0.5O2", "r²SCAN+rVV10": 9.65, "one-shot HSE06": 10.4}], "agreement": {"margin": 0.05, "one-shot HSE06 against r²SCAN+rVV10": {"on_each_member's_sign": {"agree": 3, "disagree": 0}, "on_each_pair's_order": {"agree": 3, "disagree": 0}, "mean_difference": 0.75, "mean_absolute_difference_as_percent_of_the_mean_size": 7.8, "mean_absolute_difference_in_changes_between_members_as_percent_of_their_mean_size": 0.0}}}, {"quantity": "the energy of the change from the bare film, against free HF and H2O at 0 K, in eV for each (O replaced by 2 F)", "methods_and_checks": ["Single points, in VASP unless another code is named, on r²SCAN+rVV10 structures that the learned potential PET-MAD searched, at 0 K with static nuclei. One-shot HSE06 is HSE06's energy and levels on r²SCAN+rVV10's orbitals, without self-consistency. It hasn't been checked against measurements. A search with twice the effort, from another seed, found a lower form, by over 0.02 J/m², in 3 of 34 films with an ending or moved ions that keep their phase. The largest gain was 0.09 J/m², or 8% of their mean surface energy. The records give the forms so found, but a film with no such start may have missed as much."], "members": [{"member": "HfO2", "r²SCAN+rVV10": -2.709, "r²SCAN": -2.666, "PBEsol": -2.376, "LDA": -2.562, "one-shot HSE06": -2.48}, {"member": "ZrO2", "r²SCAN+rVV10": -2.635, "r²SCAN": -2.595, "PBEsol": -2.321, "LDA": -2.505, "one-shot HSE06": -2.443}, {"member": "Hf0.5Zr0.5O2", "r²SCAN+rVV10": -2.653, "r²SCAN": -2.61, "PBEsol": -2.332, "LDA": -2.522, "one-shot HSE06": -2.446}], "agreement": {"margin": 0.03, "all methods": {"on_each_member's_sign": {"agree": 3, "disagree": 0}, "on_each_pair's_order": {"agree": 2, "disagree": 0, "too_close_to_tell": 1}}, "r²SCAN against r²SCAN+rVV10": {"on_each_member's_sign": {"agree": 3, "disagree": 0}, "on_each_pair's_order": {"agree": 2, "disagree": 0, "too_close_to_tell": 1}, "mean_difference": 0.042, "mean_absolute_difference_as_percent_of_the_mean_size": 1.6, "mean_absolute_difference_in_changes_between_members_as_percent_of_their_mean_size": 4.1}, "PBEsol against r²SCAN+rVV10": {"on_each_member's_sign": {"agree": 3, "disagree": 0}, "on_each_pair's_order": {"agree": 2, "disagree": 0, "too_close_to_tell": 1}, "mean_difference": 0.323, "mean_absolute_difference_as_percent_of_the_mean_size": 12.1, "mean_absolute_difference_in_changes_between_members_as_percent_of_their_mean_size": 25.7}, "LDA against r²SCAN+rVV10": {"on_each_member's_sign": {"agree": 3, "disagree": 0}, "on_each_pair's_order": {"agree": 2, "disagree": 0, "too_close_to_tell": 1}, "mean_difference": 0.136, "mean_absolute_difference_as_percent_of_the_mean_size": 5.1, "mean_absolute_difference_in_changes_between_members_as_percent_of_their_mean_size": 23.0}, "one-shot HSE06 against r²SCAN+rVV10": {"on_each_member's_sign": {"agree": 3, "disagree": 0}, "on_each_pair's_order": {"agree": 2, "disagree": 0, "too_close_to_tell": 1}, "mean_difference": 0.209, "mean_absolute_difference_as_percent_of_the_mean_size": 7.9, "mean_absolute_difference_in_changes_between_members_as_percent_of_their_mean_size": 50.0}}}, {"quantity": "the mean surface stress, in N/m", "methods_and_checks": ["Single points, in VASP unless another code is named, on r²SCAN+rVV10 structures that the learned potential PET-MAD searched, at 0 K with static nuclei. One-shot HSE06 is HSE06's energy and levels on r²SCAN+rVV10's orbitals, without self-consistency. It hasn't been checked against measurements. A search with twice the effort, from another seed, found a lower form, by over 0.02 J/m², in 3 of 34 films with an ending or moved ions that keep their phase. The largest gain was 0.09 J/m², or 8% of their mean surface energy. The records give the forms so found, but a film with no such start may have missed as much."], "members": [{"member": "HfO2", "r²SCAN+rVV10": -1.13}, {"member": "ZrO2", "r²SCAN+rVV10": -0.85}, {"member": "Hf0.5Zr0.5O2", "r²SCAN+rVV10": -1.03}]}, {"quantity": "the polar shift in the film's middle, as a percentage of the crystal's", "methods_and_checks": ["Single points, in VASP unless another code is named, on r²SCAN+rVV10 structures that the learned potential PET-MAD searched, at 0 K with static nuclei. One-shot HSE06 is HSE06's energy and levels on r²SCAN+rVV10's orbitals, without self-consistency. It hasn't been checked against measurements. A search with twice the effort, from another seed, found a lower form, by over 0.02 J/m², in 3 of 34 films with an ending or moved ions that keep their phase. The largest gain was 0.09 J/m², or 8% of their mean surface energy. The records give the forms so found, but a film with no such start may have missed as much."], "members": [{"member": "HfO2", "r²SCAN+rVV10": 91.0}, {"member": "ZrO2", "r²SCAN+rVV10": 88.0}, {"member": "Hf0.5Zr0.5O2", "r²SCAN+rVV10": 90.0}]}]}